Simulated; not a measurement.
{"formula": "Cd5SeS4", "space_group": "R3m", "property": "surface energy and band edges", "of": {"face": "(1 1 -2 0)", "termination": "Cd5SeS4, with Cd5SeS4 at 2.08 Å beneath it as cut"}, "method": {"name": "r²SCAN+rVV10 on a slab, with HSE06 for the band edges that are marked so", "program": "dft", "known_error": "In our tests on ten faces, ionisation energies were on average 0.4 eV off in HSE06 and 0.8 in r²SCAN, and up to 1.1 and 1.7 too low (MgO), and seven faces' affinities 0.3 and 0.4 eV off on average, and up to 0.9 and 1.2; the surface energy is untested."}, "notes": ["The cut breaks 6.5 Cd–S (2.54 Å) and 1.6 Cd–Se (2.61 Å) bonds per nm², for the two new faces together.", "The slab is bare and stoichiometric. A learned potential (PET-OMat) chose its cut and starting positions, from which r²SCAN+rVV10 relaxed it, with its middle held. A reconstruction may have been missed.", "The remaining notes are on the crystal's structure and ground state.", "The gap in r²SCAN+rVV10 is typically 20 to 30% too narrow, by our tests."], "structure": {"cell": {"a": 4.171, "c": 51.13}, "sites": [["Cd", "3a", 0, 0, 0], ["Cd", "3a", 0, 0, 0.1965], ["Cd", "3a", 0, 0, 0.3987], ["Cd", "3a", 0, 0, 0.5955], ["Cd", "3a", 0, 0, 0.7976], ["Se", "3a", 0, 0, 0.6471], ["S", "3a", 0, 0, 0.0494], ["S", "3a", 0, 0, 0.2461], ["S", "3a", 0, 0, 0.4483], ["S", "3a", 0, 0, 0.8472]], "relaxed_in": "r²SCAN+rVV10", "starting_structure": "a calculated one from the Alexandria database", "slab": {"atoms": 80, "thickness_A": 16.7, "surface_cell": {"a": 7.22, "b": 17.21, "gamma": 82.0}}}, "values": {"surface_energy_J_per_m2": 0.55, "ionisation_energy_eV": 6.02, "electron_affinity_eV": 4.86, "ionisation_energy_hse06_eV": 6.31, "electron_affinity_hse06_eV": 4.6, "gap_at_face_eV": 1.16, "tensile_surface_stress_averaged_over_directions_N_per_m": 0.2, "outer_atoms_move_out_from_slab_middle_A": {"Cd": {"least": -0.53, "greatest": -0.31}, "Se": 0.44, "S": 0.1}}, "ground_state": {"method": "r²SCAN+rVV10", "program": "dft", "energy_above_hull_meV_per_atom": 7, "magnetic_order": "none"}, "run_times": {"this_property": ["The learned potential PET-OMat, first guess at the structure, which DFT may not use (10 atoms): 8 s on 4 vCPUs (AMD EPYC).", "The learned potential PET-OMat, screening and relaxations of candidate slabs, 4 runs (at most 128 atoms): from 33 s (1 face) to 3.3 min (14 faces) on 16 vCPUs (Intel Xeon), summing to 6.3 min.", "r²SCAN+rVV10 relaxation in a fixed cell, 4 runs (cell with vacuum): from 32 s (50 atoms, 3 k-points, 4 steps) to 81 s (80 atoms, 4 k-points, 4 steps) on 16 vCPUs (AMD EPYC), summing to 4.2 min.", "r²SCAN+rVV10 single point, 17 runs: from 20 s (50 atoms, 2 k-points, cell with vacuum) to 6.5 min (80 atoms, 32 k-points, cell with vacuum) on 16 vCPUs (AMD EPYC), summing to 36 min.", "r²SCAN+rVV10 single point, 4 runs (10 atoms): from 17 s (60 k-points) to 31 s (72 k-points) on 4 vCPUs, summing to 93 s.", "r²SCAN+rVV10 single point with band energies, 2 runs (80 atoms, cell with vacuum): 3.4 min (5 k-points, bands at 15 k-points) and 7.6 min (6 k-points, bands at 17 k-points) on 16 vCPUs (AMD EPYC).", "r²SCAN+rVV10 single point with band energies, 2 runs (10 atoms, bands at 1 k-point): 11 s (25 k-points) and 21 s (100 k-points) on 4 vCPUs.", "HSE06 single point (10 atoms, 100 k-points): 48 s on 16 vCPUs (AMD EPYC).", "HSE06 single point, 2 runs (50 atoms, cell with vacuum): 15 min (2 k-points) and 31 min (3 k-points) on 16 vCPUs (AMD EPYC).", "Together these used 28 vCPU-hours.", "These runs were for 6 cuts of its faces together."]}}